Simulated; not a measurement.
{"formula": "K3Sc(PO4)2", "space_group": "P-3", "property": "lattice thermal conductivity", "of": {"temperature_K": 300}, "method": {"name": "the phonons' Boltzmann equation with three-phonon, four-phonon and isotope scattering, and wave-like tunnelling between branches, on forces from r²SCAN", "program": "The DFT code, phono3py 4.13 and FourPhonon 1.3, with our own scripts for the force constants", "known_error": "In our tests near 300 K, some in PBEsol, crystals that were too anharmonic for this method or had imaginary modes came out at 0.3 to 4 times the measured value."}, "notes": ["An element's sites are numbered in the order in which the structure lists them.", "Wavevectors q are in the reciprocal axes of the conventional cell.", "The remaining notes are on the crystal's structure and ground state.", "The gap in r²SCAN is typically 20 to 30% too narrow, by our tests."], "caution": "Some of these results are doubtful; see the notes after them.", "values": {"conductivity_W_per_m_K": null}, "structure": {"cell": {"a": 9.456, "c": 7.57}, "sites": [["K", "1a", 0, 0, 0], ["K", "2d", "1/3", "2/3", 0.0074], ["K", "6g", 0.0018, 0.3345, 0.2561], ["Sc", "1b", 0, 0, 0.5], ["Sc", "2d", "1/3", "2/3", 0.5321], ["P", "6g", 0.0119, 0.672, 0.273], ["O", "6g", 0.0069, 0.1832, 0.6603], ["O", "6g", 0.0657, 0.6996, 0.082], ["O", "6g", 0.1444, 0.6624, 0.3861], ["O", "6g", 0.1535, 0.4878, 0.7017]], "relaxed_in": "r²SCAN", "starting_structure": "a measured one from the Crystallography Open Database"}, "ground_state": {"method": "r²SCAN", "program": "dft", "energy_above_hull_meV_per_atom": 0, "magnetic_order": "none"}, "notes_on_the_results": {"notes": ["The conductivity isn't settled, since at 300 K the calculated widths of its phonons are on average 22.2% of their frequencies, counting none as over 100%, and we trust this perturbation theory only up to 8%. Without four-phonon scattering, whose calculated rates are unsure once they are so high, the mean width would be 10.4%. The fitted force constants give no imaginary phonon.", "The solution itself came to 0.93 W/(m K), as a mean over directions. That and the figures below may be far off, and count as no values. In our tests, crystals that were too anharmonic mostly came out at 0.4 to 0.9 times their measured conductivities, but CuI at 4 times. The force constants were fitted to the forces in 48 randomly displaced supercells, with Born charges found by perturbation theory with r²SCAN.", "By direction, the solution came to 0.99 W/(m K) in the plane of a and b, and 0.81 along c.", "The heat capacity is 2.13 MJ/(m³ K). In displacements as large as classical thermal motion's, the cubic forces are 15% of the harmonic ones. The strongest bonds set that figure, which says little of a loosely held atom. Over all the modes, most of which carry little heat, the phonons' widths are on average 22.2% of their frequencies, and would be 10.4% without four-phonon scattering. Four-phonon collisions make 28% of the scattering of those that carry the heat.", "Half of the heat is carried by phonons below 195 cm⁻¹, and nine tenths below 417, in a spectrum that reaches 1180 and whose widest gap runs from 610 to 953. Half is carried by free paths of over 0.70 nm, in modes that hold 2.8% of the heat capacity. Half is carried by phonons that are faster than 2.1 km/s, and half by those that live longer than 0.38 ps. These medians follow whichever modes still carry the heat, so more scattering can raise them.", "By frequency, in steps of 100 cm⁻¹ from zero, the shares of the heat are 36, 15, 11, 27, 3 and 4%, with 5% above 600. By branch, counted from the lowest at each wavevector, the first 6 carry 1, 1, 1, 12, 3 and 1%, and the other 120 together 81%.", "These are the 8 modes with the largest shares of the heat on this mesh of 125 wavevectors, each with its number of equivalent wavevectors, its frequency, speed and lifetime, and their joint share: branch 4 at q = (1/5, 0, 0), ×6, 38 cm⁻¹, 4.0 km/s, 1.4 ps, 7.2%; branch 8 at q = (1/5, 0, 0), ×6, 61 cm⁻¹, 6.7 km/s, 0.42 ps, 6.0%; branch 8 at q = (0, 1/5, 1/5), ×6, 71 cm⁻¹, 5.4 km/s, 0.30 ps, 2.6%; branch 4 at q = (1/5, 0, 1/5), ×6, 42 cm⁻¹, 3.4 km/s, 0.54 ps, 2.0%; branch 5 at q = (0, 0, 1/5), ×2, 40 cm⁻¹, 4.2 km/s, 0.77 ps, 1.8%; branch 8 at q = (1/5, 0, 1/5), ×6, 70 cm⁻¹, 5.8 km/s, 0.17 ps, 1.8%; branch 72 at q = (2/5, −1/5, 2/5), ×6, 344 cm⁻¹, 4.8 km/s, 0.36 ps, 1.4%; branch 4 at q = (0, 1/5, 1/5), ×6, 43 cm⁻¹, 3.3 km/s, 0.38 ps, 1.2%. The modes nearest Γ also stand for the longer waves that the mesh misses, so their shares, and those of the lowest frequencies, depend on the mesh. The four-phonon rates are sampled at random, so the lifetime and share of a mode that is scattered mostly that way can be far off.", "It would be 14% higher without four-phonon scattering, the same with one isotope of each element, and the same by relaxation times, which treat every collision as resisting the flow. Tunnelling between modes gives 81% of it, or 0.75 W/(m K), which is left out of the shares of the heat above. In grains of 100 nm, whose walls scatter every phonon, it is 0.93 W/(m K), or 100% as much. That includes 0.75 W/(m K) of tunnelling, which was calculated again with the walls' scattering added to the modes' widths. Of the heat in those grains, tunnelling aside, half is carried below 198 cm⁻¹ and nine tenths below 419, and the lowest three branches carry 3%. With tunnelling, the conductivity within such a grain is 0.98 W/(m K) along a, 0.98 along b and 0.81 along c. Tunnelling isn't calculated again for the mean values without four-phonon scattering and with one isotope of each element, but is held at 0.75 W/(m K).", "By the fitted force constants, the lowest optical mode at Γ is 24 cm⁻¹, with 70% of its kinetic energy on O (24% on O3 and 22% on O1) and 27% on K (16% on K3 and 10% on K2); and the lowest mode of the waves that double the cell, at A, is 7 cm⁻¹, with 56% of its kinetic energy on O (21% on O1 and 15% on O2) and 42% on K (33% on K1). Under 40 cm⁻¹ the fit can be off by tens of cm⁻¹, and can hide a weak instability. A mode can be low because its atoms are heavy, so these shares needn't show which atom is held most loosely.", "At 300 K its phonons are strongly damped. Heat then also shifts their frequencies, which is left out, and can change the value by a third or more. The widths and the four-phonon share may be too high, and the conductivity too low, since the crystal has stiff bonds, with phonons up to 1180 cm⁻¹, and where such bonds swing, as in a molecular ion, this method can overstate four-phonon scattering.", "Its harmonic spectrum, by frozen waves, leaves it unsettled whether any mode is imaginary. The lowest came out at 7i cm⁻¹ at A."]}, "run_times": {"this_property": ["Drawing of randomly displaced supercells: 4 s on 4 vCPUs (AMD EPYC).", "r²SCAN single point, 52 runs: from 10 s (168 atoms, 1 k-point) to 34 s (210 atoms, 2 k-points) on 16 vCPUs (AMD EPYC), summing to 17 min.", "r²SCAN DFPT permittivity and Born charges with their ground state (42 atoms, 18 k-points, further k-points of its own for the field's response): 31 s on 16 vCPUs (AMD EPYC).", "phono3py and FourPhonon, phonon Boltzmann transport with three-phonon scattering and randomly sampled four-phonon processes, after a fit of force constants to given forces (42 atoms, 125 three-phonon q-points): 12 min on 16 vCPUs (AMD EPYC).", "Together these used 7.9 vCPU-hours."]}}